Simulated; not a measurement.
{"formula": "RbKPbO3", "space_group": "C2/c", "property": "electric field gradients and quadrupole couplings", "method": {"name": "r²SCAN", "program": "dft", "known_error": "In our tests on 74 crystals, 83 quadrupole couplings of various elements lay typically 10% from the measured ones, and within 25% four times in five, though small ones can be far off."}, "notes": ["The gradients are for atoms at rest. Vzz is the tensor's principal value of largest size. A coupling is the size of eQVzz/h, for the isotope's tabulated quadrupole moment Q (Stone, IAEA, INDC(NDS)-0833, 2021). A site's number counts its element's sites in the structure's order.", "Spin–orbit coupling is left out, which can move the gradients at and beside Pb. In our tests it moved some heavy elements' by next to nothing, and Bi's in Bi₂Se₃ by over half.", "We haven't compared a gradient at Pb with measurement, so the known error doesn't cover it.", "The remaining notes are on the crystal's structure and ground state.", "The gap in r²SCAN is typically 20 to 30% too narrow, by our tests."], "caution": "Some of these results are doubtful; see the notes after them.", "structure": {"cell": {"a": 6.385, "b": 12.676, "c": 5.994, "beta": 102.37}, "sites": [["Rb", "4e", 0, 0.2499, 0.25], ["K", "4e", 0, 0.5838, 0.25], ["Pb", "4e", 0, 0.9433, 0.25], ["O", "4e", 0, 0.7829, 0.25], ["O", "8f", 0.2061, 0.0421, 0.4908]], "relaxed_in": "r²SCAN", "starting_structure": "a calculated one from the Alexandria database"}, "values": {"sites": {"Rb": {"Vzz_1e21_V_per_m2": 3.73, "asymmetry": 0.95, "isotope": "87Rb", "quadrupole_coupling_size_MHz": 12.0, "highest_NQR_line_MHz": 6.87}, "K": {"Vzz_1e21_V_per_m2": 2.53, "asymmetry": 0.28, "Vzz_axis": "at 90° to its shortest bond (to O)", "isotope": "39K", "quadrupole_coupling_size_MHz": 3.69, "highest_NQR_line_MHz": 1.87}, "Pb": {"Vzz_1e21_V_per_m2": -27.8, "asymmetry": 0.64}, "O1": {"Vzz_1e21_V_per_m2": 14.6, "asymmetry": 0.18, "isotope": "17O", "quadrupole_coupling_size_MHz": 9.06, "highest_NQR_line_MHz": 2.7}, "O2": {"Vzz_1e21_V_per_m2": 8.57, "asymmetry": 0.88, "isotope": "17O", "quadrupole_coupling_size_MHz": 5.31, "highest_NQR_line_MHz": 1.43}}}, "ground_state": {"method": "r²SCAN", "program": "dft", "energy_above_hull_meV_per_atom": 10, "magnetic_order": "none"}, "notes_on_the_results": {"notes": ["Where the asymmetry is near 1, Vzz's sign and axis say little."]}, "run_times": {"this_property": ["r²SCAN single point with electric field gradients (12 atoms, 192 k-points): 23 s on 4 vCPUs (Intel Xeon)."]}}